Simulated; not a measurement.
{"formula": "CaCuTeF", "space_group": "P4/nmm", "property": "band gap", "method": {"name": "HSE06, without phonons or spin–orbit coupling, but for the values that name the coupling", "program": "dft", "known_error": "In our tests on 80 compounds of Cu or Ag, HSE06 missed the measured gap by 0.35 eV on average, and was usually too narrow."}, "notes": ["The change that spin–orbit coupling makes to the gap is from HSE06 made self-consistent with it."], "structure": {"origin_choice": 2, "cell": {"a": 4.064, "c": 9.116}, "sites": [["Ca", "2c", 0.25, 0.25, 0.364], ["Cu", "2a", 0.75, 0.25, 0], ["Te", "2c", 0.25, 0.25, 0.8142], ["F", "2b", 0.75, 0.25, 0.5]], "relaxed_in": "r²SCAN", "starting_structure": "a calculated one from the Alexandria database"}, "values": {"band_gap_eV": 2.74, "gap_type": "direct", "valence_top_at": "Γ", "conduction_bottom_at": "Γ", "least_direct_gap_eV": 2.74, "band_gap_with_spin_orbit_eV": 2.52, "least_direct_gap_with_spin_orbit_eV": 2.52}, "ground_state": {"method": "r²SCAN", "program": "dft", "energy_above_hull_meV_per_atom": 49, "band_gap_eV": 2.22, "band_gap_with_spin_orbit_eV": 2.06, "magnetic_order": "none"}, "run_times": {"this_property": ["HSE06 single point with band energies, 2 runs (8 atoms): 16 s (64 k-points, bands at 2 k-points) and 16 s (32 k-points, bands at 1 k-point) on 16 vCPUs (AMD EPYC).", "HSE06+SOC single point with band energies (8 atoms, 32 k-points, bands at 1 k-point): 74 s on 16 vCPUs (AMD EPYC).", "Together these used 28 vCPU-minutes."]}}